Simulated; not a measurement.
{"step": "CH2CHCHO* → CH2CHCO* + H*", "face": "Rh(111)", "about": "Part of a network of reactions for the thermal atomic layer deposition of Rh on itself. The slab was cut from the crystal at rev-vdW-DF2's lattice (a = 3.811 Å), and is 6.6 Å thick, with its lowest 50% of atoms held. In rev-vdW-DF2's tests of this slab with Cl, CO and an adatom, a finer k-mesh than the energies' moved an energy of adsorption by up to 0.01 eV (0.6%), a wider cell (where the site was the same) by 0.04 eV (2.1%), and more held layers by 0.06 eV (3.0%), where the percentages are of those energies' mean size. The clean slab has no moment in rev-vdW-DF2, but r²SCAN+rVV10 has a magnetic state that is 3 meV an atom lower, which isn't used.", "method": "Plane-wave PAW DFT in our DFT code. rev-vdW-DF2 made the structures and vibrations, from starts that learned potentials proposed, and r²SCAN+rVV10, optB88-vdW and RPBE are single points on those structures. optB88-vdW is close kin to rev-vdW-DF2, so their agreement shows little, and RPBE has no dispersion, so it binds large fragments too weakly. A star marks what is adsorbed. Each fragment is alone in its cell on a clean face, where a film that grows is crowded and rough. Energies are electronic, with no zero-point energy unless they say so. The slab is Rh64, with its lowest 32 atoms held, in a cell of 1.01 nm² by 22.5 Å, with a dipole correction. Its k-mesh is 2×2 shifted for structures and 3×3 shifted for energies, which are extrapolated from a Gaussian smearing of 0.2 eV. Each energy had a search for lower electronic states. rev-vdW-DF2's also tested for a magnet, and the other methods have spin only where it found one. Wavenumbers are with the slab held still, so by the reduced mass the stretch of a bond to one of its atoms is too low, by up to about half where that atom is much the lighter. Reactants and products are each at their lowest found, and apart, from runs that aren't among those timed here. Free molecules and solids were relaxed in rev-vdW-DF2 too, in cells and meshes of their own, and each method has one cutoff for them and the slab. Atoms count as bonded within 1.22 times the sum of their covalent radii plus 0.1 Å, and hollows of different stacking aren't told apart.", "search": "The learned potential PET-MAD began 18 scans and 40 guesses with the bonds half made, and refined the lowest, which it also tried at 24 other places. Another learned potential climbed from 32 copies of the lowest tops. DFT tried 1 of the lowest paths, and a lower one may exist. Moves between sites and conformers are taken to be faster than the step. One calculator jumped between all these structures, which is the likely cause of any warning on its trajectory's energy.", "known_errors": ["Against 15 barriers of small molecules on Ru, Rh, Ir and NiAl, derived from measurements (three are those of functionals that match molecular beams, one of them RPBE), the mean absolute error was 0.41 eV (46% of the mean size) in rev-vdW-DF2, 0.50 (55%) in r²SCAN+rVV10, 0.35 (39%) in optB88-vdW and 0.16 (18%) in RPBE. On average rev-vdW-DF2 put the 7 from the gas 0.56 eV (77%) too low, the 5 splittings on the surface 0.29 eV (31%) too low and the 3 recombinations 0.28 eV (22%) too high. In rev-vdW-DF2, 29 differences between them of over 0.2 eV (0.87 on average) were 58% off, and 86% had the right sign. So rev-vdW-DF2 missed our pass mark (0.2 eV and 25%, with differences under 50% off and 85% right in sign). RPBE met it. Trends between faces are barely tested. No measured case had a halogen, a precursor or a large ligand, or was on Mo or a silicide.", "A random 162 steps were searched again on PET-MAD alone, about three times as hard and from another seed. In rev-vdW-DF2 its top was over 0.1 eV lower (about 14% of a typical barrier) in 24, and that much higher in 11. Only 10 of the lower ones were converged saddles that lead to the products, and those were at most 0.5 eV lower.", "As a test of the program alone, VASP made r²SCAN+rVV10 single points on the same structures for 1099 steps of smaller fragments without spin. Its barriers differed from our DFT code's by a mean 0.004 eV (0.6% of their mean size), and by at most 0.03."], "outcome": "The top is a saddle that was converged on DFT's forces, with a negative curvature along its mode. DFT relaxations from its two sides gave the structures before and after it. Those could stop at 0.05 eV/Å, so either may be a shelf and no true minimum.", "top_above_the_reactants_eV": {"rev-vdW-DF2": 0.3, "r²SCAN+rVV10": 0.3, "optB88-vdW": 0.38, "RPBE": 0.3, "range": "0.08 eV, 25% of their mean size (0.08 eV without RPBE)"}, "top_above_the_free_molecule_eV": {"rev-vdW-DF2": -1.83, "r²SCAN+rVV10": -2.26, "optB88-vdW": -1.67, "RPBE": -0.47, "range": "1.79 eV, 115% of their mean size (0.59 eV without RPBE)", "signs": "agree"}, "reaction_energy_eV": {"rev-vdW-DF2": -0.25, "r²SCAN+rVV10": -0.28, "optB88-vdW": -0.17, "RPBE": -0.26, "range": "0.11 eV, 46% of their mean size (0.11 eV without RPBE)", "signs": "agree"}, "rates": {"about": "By transition-state theory, at kT/h over the highest in free energy of the top and the two sides, with no tunnelling, diffusion or count of equivalent paths. Where two fragments meet, a constant is per site, and is to be multiplied by both coverages. The adsorbate's atoms vibrate harmonically on a rigid slab, with imaginary modes and those under 50 cm⁻¹ raised to that, which understates the entropy of what is loosely bound.", "°C": [200, 300, 400], "forward": {"rev-vdW-DF2_zero_point_change_to_the_top_eV": -0.16, "rev-vdW-DF2_prefactor_over_the_top_at_300_°C_per_s": "7.8e+12", "log10_rate_constant_per_s": {"rev-vdW-DF2": [11.3, 11.7, 11.9], "r²SCAN+rVV10": [11.3, 11.7, 11.9], "optB88-vdW": [10.4, 10.9, 11.3], "RPBE": [11.3, 11.7, 11.9], "range": [0.9, 0.8, 0.6], "range_without_RPBE": [0.9, 0.8, 0.6]}}, "backward": {"rev-vdW-DF2_zero_point_change_to_the_top_eV": 0.0, "rev-vdW-DF2_prefactor_over_the_top_at_300_°C_per_s": "8.8e+12", "log10_rate_constant_per_s": {"rev-vdW-DF2": [7.0, 8.1, 8.8], "r²SCAN+rVV10": [6.7, 7.8, 8.6], "optB88-vdW": [7.0, 8.1, 8.8], "RPBE": [6.9, 8.0, 8.8], "range": [0.3, 0.3, 0.2], "range_without_RPBE": [0.3, 0.3, 0.2]}}, "from_the_gas": {"about": "Of an ideal gas that is trapped at every collision, and then either leaves or takes this step, on 15 sites a nm².", "collisions_per_site_and_s_at_10_Pa": [11000.0, 9800.0, 9000.0], "log10_chance_per_collision": {"rev-vdW-DF2": [0.0, 0.0, 0.0], "r²SCAN+rVV10": [0.0, 0.0, 0.0], "optB88-vdW": [0.0, 0.0, 0.0], "RPBE": [-0.2, -0.8, -1.4], "range": [0.2, 0.8, 1.4], "range_without_RPBE": [0.0, 0.0, 0.0]}}}, "in_rev-vdW-DF2": {"apart": {"CH2CHCHO*": "C to 1 Rh (×3); O to 2 Rh", "CH2CHCO*": "C to 1 Rh (×2); C to 3 Rh; O to 1 Rh", "H*": "H to 3 Rh"}, "along_the_path": {"before": {"eV_against_the_top_on_the_structures_mesh": -0.07, "parting_C6–H7_Å": 1.19, "bonded": "C to 1 Rh (×2); C to 2 Rh; H to 1 Rh; O to 1 Rh"}, "top": {"eV_against_the_top_on_the_structures_mesh": 0.0, "parting_C6–H7_Å": 1.47, "bonded": "C to 1 Rh (×2); C to 3 Rh; H to 1 Rh; O to 1 Rh"}, "after": {"eV_against_the_top_on_the_structures_mesh": -0.59, "parting_C6–H7_Å": 2.96, "bonded": "C to 1 Rh (×2); C to 3 Rh; H to 3 Rh; O to 1 Rh"}}, "at_the_top": {"bonds_to_the_slab_Å": {"C1–Rh(s)": [2.12], "C4–Rh(s)": [2.2], "C6–Rh(s)": [2.12, 2.27, 2.52], "H7–Rh(s)": [1.65], "O8–Rh(s)": [2.1]}, "own_bonds_Å": {"C1–H2": 1.1, "C1–H3": 1.1, "C1–C4": 1.47, "C4–H5": 1.1, "C4–C6": 1.44, "C6–O8": 1.29}, "bader_charge_e": -0.43, "bader_charges_e": {"C1": -0.1, "H2": 0.03, "H3": 0.04, "C4": -0.06, "H5": 0.07, "C6": 0.59, "H7": 0.01, "O8": -1.01}, "work_function_eV": {"clean": 5.43, "with_it": 5.08}, "d_band_centre_of_the_bonded_atoms_when_clean_eV": -1.77, "largest_move_of_a_slab_atom_Å": 0.13, "wavenumbers_cm-1": "622i 131 139 192 326 351 379 461 518 592 632 703 787 926 963 1085 1097 1257 1383 1395 1784 2948 3018 3040", "structure_Å": "C1 0.00 0.00 2.14; H2 -0.71 -0.71 2.59; H3 1.02 -0.15 2.52; C4 -0.47 1.39 2.15; H5 -1.33 1.68 2.76; C6 0.43 2.45 1.74; H7 1.82 1.96 1.76; O8 0.33 3.69 2.06; Rh(s) 0.29 -0.43 0.09; Rh(s) -1.05 1.91 0.09; Rh(s) 1.70 1.95 0.12; Rh(s) 0.31 4.32 0.06"}}, "notes": ["No barrier was sought between the gas and its adsorbed state."], "run_times": ["a search for a fragment's poses with the learned potential PET-MAD (72 atoms): 255 s on 16 vCPUs (AMD EPYC).", "a search for a step's saddles with the learned potential PET-MAD (72 atoms): 547 s on 16 vCPUs (AMD EPYC).", "rev-vdW-DF2 search for a saddle and its ends in our DFT code, with the learned potential PET-MAD choosing the steps (72 atoms): 312 s on 16 vCPUs (AMD EPYC).", "rev-vdW-DF2 relaxation of a slab in our DFT code (64 atoms): 27 s on 16 vCPUs (AMD EPYC).", "rev-vdW-DF2 single point on a slab in our DFT code, with a search for lower electronic states, 3 runs (64 to 72 atoms): 21 to 254 s each on 16 vCPUs (AMD EPYC).", "r²SCAN+rVV10 single point on a slab in our DFT code, with a search for lower electronic states, 2 runs (64 to 72 atoms): 103 to 134 s each on 16 vCPUs (AMD EPYC).", "optB88-vdW single point on a slab in our DFT code, with a search for lower electronic states, 2 runs (64 to 72 atoms): 43 to 47 s each on 16 vCPUs (AMD EPYC).", "RPBE single point on a slab in our DFT code, with a search for lower electronic states, 2 runs (64 to 72 atoms): 26 to 30 s each on 16 vCPUs (AMD EPYC).", "searches for saddles and their ends with a learned potential, and not DFT (72 atoms): 16 s on one shared H100.", "rev-vdW-DF2 force constants of an adsorbate by finite differences in our DFT code, 2 runs (72 atoms): 290 to 293 s each on 16 vCPUs (AMD EPYC)."]}